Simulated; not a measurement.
{"formula": "Cs3Mo2Cl9", "space_group": "P6_3/mmc", "property": "magnetic ordering temperature, exchange couplings and magnons", "method": {"name": "r²SCAN+U+rVV10 (U = 2.7 eV on Mo) fit to collinear orders' energies, with a classical Monte Carlo", "program": "The DFT code and UppASD 6.0.2", "known_error": "On oxides and fluorides with a U it was mostly too low, and came within a quarter of the measured ordering temperature for 7 of 9 in our first test but only 1 of 11 in a second, where it gave 0.1 to 2 times the measured one, and it was far too high for a ferromagnetic iodide."}, "notes": ["The couplings are from the energies of collinear orders, with the relaxed crystal held. 8 runs were made, in cells of up to 56 atoms. The k-meshes have 8 to 32 points.", "The Curie–Weiss temperature is much rougher than an ordering temperature, and can have the wrong sign where couplings compete.", "A coupling's neighbours are the number of such pairs that an atom of its first site has, on average.", "With the same couplings, quantum spins S would have mean-field and Curie–Weiss temperatures (S + 1)/S times as large as these classical ones.", "With a U the couplings and magnons may still be too strong. Classical spins order too low, which can hide that in the temperature.", "The remaining notes are on the crystal's structure and ground state.", "r²SCAN+U+rVV10 can choose the wrong magnetic order, or give one to a crystal that really has none."], "caution": "Some of these results are doubtful; see the notes after them.", "structure": {"cell": {"a": 7.224, "c": 18.09}, "sites": [["Cs", "2b", 0, 0, 0.25], ["Cs", "4f", "1/3", "2/3", 0.0744], ["Mo", "4f", "1/3", "2/3", 0.662], ["Cl", "6h", 0.5073, 0.0146, 0.25], ["Cl", "12k", 0.1724, 0.3448, 0.5891]], "relaxed_in": "r²SCAN+U+rVV10 (U = 2.7 eV on Mo)", "starting_structure": "a measured one from the Crystallography Open Database"}, "values": {"neel_temperature_K": null, "mean_field_temperature_K": null, "curie_weiss_temperature_K": -303, "model_keeps_the_order": true, "magnon_bandwidth_meV": null, "mean_spins_with_what_they_induce_μB": {"Mo": 3.0}, "chief_couplings": [{"pair": "Mo–Mo", "distance_Å": 3.18, "neighbours": 1, "spins": "opposed", "J_meV": -75.4}, {"pair": "Mo–Mo", "distance_Å": 7.19, "neighbours": 3, "spins": "67% opposed", "J_meV": -0.41}, {"pair": "Mo–Mo", "distance_Å": 7.22, "neighbours": 6, "spins": "67% opposed", "J_meV": -0.27}]}, "ground_state": {"method": "r²SCAN+U+rVV10", "program": "dft", "energy_above_hull_meV_per_atom": 0, "magnetic_order": "antiferromagnetic"}, "notes_on_the_results": {"notes": ["They are fitted to E = −Σ J e·e over pairs of unit vectors, so a positive J favours parallel spins. There are 3 couplings, out to 7.2 Å, which take in those of longer bonds. The fit misses the energies by 0.07 meV per spin, where those energies span 77 meV per spin.", "All of one atom's couplings add up to: Mo +76.3 meV. In such a sum each counts as positive where it favours this order. In the model, parallel spins lie 77 meV per spin above this order, with the structure held.", "This order isn't quite stable in the model, but cooling it in UppASD finds nothing that is lower by a thousandth of its energy.", "In a classical Monte Carlo (UppASD) it is disordered even at a twenty-fifth of the 295 K of mean field, so no ordering temperature or magnons are given. Its couplings of over a twentieth of the strongest join the spins only into small groups.", "The remaining notes are on the crystal's structure and ground state.", "The gap in r²SCAN+U+rVV10 may be too narrow, but a U on Mo or W can also open a gap in a crystal that is really a metal.", "A U works against bonds between atoms of Mo or W, and favours moments in their place: in our tests with r²SCAN, it removed the pairs of MoO₂'s measured structure, and took the real La₂Mo₂O₇ from 9 to 67 meV per atom above the hull. Here such atoms have moments and lie near enough to bond, so those moments, the structure and any gap may be false, and the crystal may seem more stable than it is."]}, "run_times": {"this_property": ["r²SCAN+U+rVV10 single point, 8 runs (spin-polarised): from 18 s (28 atoms, 32 k-points) to 34 s (56 atoms, 8 k-points) on 16 vCPUs (AMD EPYC), summing to 3.4 min.", "UppASD, classical Heisenberg Monte Carlo temperature scan with the model's ground state and spin waves (8 spins and 40 couplings per cell, supercells of some thousands of spins): 22 s on 16 vCPUs (AMD EPYC).", "Together these used 59 vCPU-minutes."]}}